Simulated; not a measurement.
{"guest": "O", "face": "TiSi(210)", "about": "O on the face and between the atoms under it. That bears on whether it gathers at the face of a growing film of TiSi, or is buried in it. The face was cut from the crystal with a = 6.52, b = 3.63, c = 4.99 Å, with Si and Ti outermost.", "coverage": "1 O atom in the cell, or 1.0 on each nm²", "method": "Plane-wave PAW DFT in VASP 6.6.1, with its usual datasets at 450 eV. rev-vdW-DF2 made the structures, from the proposals of the learned potential PET-MAD. RPBE, BEEF-vdW and r²SCAN+rVV10 are single points on those, with all lengths scaled to each one's own lattice. The face is an ideal one, in a small cell with no other defect, and energies are electronic unless they say otherwise. The slab is Ti40Si40, 10.6 Å thick with its lowest 24 atoms held, in a cell of 0.97 nm² by 24 Å. Its k-mesh is 2×2 shifted for structures and 3×4 shifted for energies, which are extrapolated from a Gaussian smearing of 0.2 eV, and have a dipole correction. The slab's runs have no spin, and each state was tested for a magnet from one start in rev-vdW-DF2. Against rev-vdW-DF2's, lengths are +1.0% in RPBE, +0.1% in BEEF-vdW, -0.2% in r²SCAN+rVV10. A depth is measured from the surface that a ball of radius 4 Å traces as it rolls over the film's nuclei. An atom is on the face where that is negative, shallow down to 2.15 Å, and deep from there to 4.3 Å.", "search": "PET-MAD relaxed 224 starts of the atom, on the face and under it, and found 29 minima that leave the other atoms on their sites. DFT relaxed the lowest few of each zone, and also started in up to three shallow holes where PET-MAD has no minimum. A zone's state is the lowest that ended there. Any structure in which whole planes of the film had slid was set aside, even if lower, since these values are for the unfaulted film. PET-MAD then tried 43 bands between near minima, and 48 pushes of the atom. A top is the highest saddle that DFT converged on the lowest route that was found between two states, and was followed down on both sides. A route may begin at any site on the face whose depth is less than −0.8 Å, since moves along the face are taken to be easier. A lower state or route may exist, and a hop this near the face needn't have the bulk's barrier. Last, as a test, each buried state with a film atom over 0.6 Å off its clean site was shaken at random, by about 0.08 Å an atom, and relaxed again. One such shake can miss an unstable state.", "known_errors": ["Our check against measurements, mostly quoted ones, had only lone atoms in pure metals, with no halogen and only two on a lattice site. It added the interstitials' zero-point energies. For the deepest H's energy against the enthalpy of solution in the bulk, in 14 cases (H), rev-vdW-DF2 was off by a mean 0.11 eV (24% of their mean size), and by 21% in the changes between them, which met our mark. The first figure is 42% in RPBE, 52% in BEEF-vdW and 23% in r²SCAN+rVV10. For the face's state against the deepest, beside the enthalpy of segregation, in 15 cases (C, S, Si and H), rev-vdW-DF2 was off by a mean 0.29 eV (23% of their mean size), and by 56% in the changes between them, which missed our mark. The first figure is 25% in RPBE, 25% in BEEF-vdW and 30% in r²SCAN+rVV10. Those on a lattice site were off by 0.70 eV (50%) and 0.75 eV (79%), against measurements that we had marked beforehand as weak.", "For the barriers against measured ones, most of which are of diffusion in the bulk and were set beside the inner hop's, in 15 cases (C, H, N and O), rev-vdW-DF2 was off by a mean 0.24 eV (18% of their mean size), and by 34% in the changes between them, which missed our mark. The first figure is 17% in RPBE, 19% in BEEF-vdW and 19% in r²SCAN+rVV10.", "In random samples, the differences between a case's states and tops moved by a mean 0.01 eV (1% of their mean size) and at most 0.10 eV, in 174 cases, with two more k-points each way in rev-vdW-DF2. Lone atoms' formation energies then moved by a mean 0.01 eV (1% of their mean size) and at most 0.14 eV, in 171 cases. The Bader charges' grid wasn't tested.", "Our DFT code, a second code with its own datasets, differed on the energies between states and tops by a mean 0.02 eV (1% of their mean size) and at most 0.14 eV, in 122 cases, and in r²SCAN+rVV10 by a mean 0.02 eV (1% of their mean size) and at most 0.15 eV, in 122 cases. It didn't repeat the formation energies.", "On lattice sites, a larger slab moved those differences in rev-vdW-DF2 by a mean 0.11 eV (13% of their mean size) and at most 0.53 eV, in 18 cases, and the formation energies by a mean 0.09 eV (5% of their mean size) and at most 0.59 eV, in 20 cases.", "Between the atoms, a larger slab moved those differences in rev-vdW-DF2 by a mean 0.08 eV (4% of their mean size) and at most 0.37 eV, in 9 cases, and the formation energies by a mean 0.05 eV (4% of their mean size) and at most 0.20 eV, in 9 cases.", "With three times the starts, on the same potential, 1 of 119 states and 1 of 15 tops were new or over 0.05 eV lower."], "states": {"on the face": {"formation_energy_eV": {"from": "H2O less H2, in the gas", "rev-vdW-DF2": -1.67, "RPBE": -1.22, "BEEF-vdW": -1.5, "r²SCAN+rVV10": -1.68, "range": "0.46 eV, 30% of their mean size", "signs": "agree"}, "in_rev-vdW-DF2": {"depth_Å": -1.34, "height_over_the_clean_face's_outermost_atoms_Å": 0.64, "nearest_neighbours_Å": {"Si": [1.73], "Ti": [2.0, 2.08]}, "bader_charge_e": -1.41, "largest_move_of_a_film_atom_Å": 0.19, "strain_energy_of_the_film_without_its_guests_on_the_structures_mesh_eV": 0.23, "wavenumbers_cm-1": "310 398 535", "it_and_its_neighbours_Å": "O 0.00 0.00 0.64; Si 0.41 1.57 0.03; Ti -1.72 0.07 -0.38; Ti 1.03 -1.15 -0.76"}}, "shallow": {"formation_energy_eV": {"from": "H2O less H2, in the gas", "rev-vdW-DF2": -0.35, "RPBE": 0.38, "BEEF-vdW": 0.06, "r²SCAN+rVV10": -0.17, "range": "0.73 eV, 304% of their mean size", "signs": "differ"}, "energy_over_that_on_the_face_eV": {"rev-vdW-DF2": 1.32, "RPBE": 1.6, "BEEF-vdW": 1.56, "r²SCAN+rVV10": 1.51, "range": "0.28 eV, 19% of their mean size", "signs": "agree"}, "in_rev-vdW-DF2": {"depth_Å": 1.0, "height_over_the_clean_face's_outermost_atoms_Å": -1.05, "nearest_neighbours_Å": {"Si": [1.83], "Ti": [1.92, 2.04]}, "bader_charge_e": -1.47, "largest_move_of_a_film_atom_Å": 1.22, "strain_energy_of_the_film_without_its_guests_on_the_structures_mesh_eV": 1.47, "wavenumbers_cm-1": "258 515 553", "it_and_its_neighbours_Å": "O 0.00 0.00 -1.05; Si -0.54 0.70 0.55; Ti 1.11 -1.35 -0.25; Ti 0.26 -0.23 -3.06"}}, "deep": {"formation_energy_eV": {"from": "H2O less H2, in the gas", "rev-vdW-DF2": 0.5, "RPBE": 1.18, "BEEF-vdW": 0.9, "r²SCAN+rVV10": 0.71, "range": "0.68 eV, 83% of their mean size", "signs": "agree"}, "energy_over_that_on_the_face_eV": {"rev-vdW-DF2": 2.16, "RPBE": 2.39, "BEEF-vdW": 2.4, "r²SCAN+rVV10": 2.39, "range": "0.24 eV, 10% of their mean size", "signs": "agree"}, "in_rev-vdW-DF2": {"depth_Å": 3.38, "height_over_the_clean_face's_outermost_atoms_Å": -4.05, "nearest_neighbours_Å": {"Ti": [1.97, 2.0, 2.09, 2.1], "Si": [2.36]}, "bader_charge_e": -1.3, "largest_move_of_a_film_atom_Å": 0.22, "strain_energy_of_the_film_without_its_guests_on_the_structures_mesh_eV": 0.72, "wavenumbers_cm-1": "312 334 544", "it_and_its_neighbours_Å": "O 0.00 0.00 -4.05; Ti 1.08 0.65 -2.53; Ti -1.50 0.73 -5.15; Ti 1.35 -0.57 -5.55; Ti -0.92 -1.68 -3.19; Si 0.89 1.99 -4.95"}}}, "barriers": {"rates": "By transition-state theory for one atom, at kT/h over the highest in free energy of the top and the two states, with no tunnelling or count of equivalent paths. Only that atom vibrates, harmonically and as in rev-vdW-DF2, with modes under 50 cm⁻¹ raised to that. At a top it has the two modes across its own motion.", "°C": [200, 300, 400], "from the face to the shallow state": {"route": "PET-MAD's route has 1 saddle. DFT tried the tops of 3 routes.", "inward": {"barrier_eV": {"rev-vdW-DF2": 1.98, "RPBE": 2.07, "BEEF-vdW": 2.1, "r²SCAN+rVV10": 2.13, "range": "0.15 eV, 7% of their mean size"}, "rev-vdW-DF2_zero_point_change_to_the_top_eV": 0.0, "rev-vdW-DF2_prefactor_at_300_°C_per_s": "4.9e+12", "log10_rate_constant_per_s": {"rev-vdW-DF2": [-8.4, -4.7, -2.1], "RPBE": [-9.3, -5.5, -2.8], "BEEF-vdW": [-9.7, -5.8, -3.1], "r²SCAN+rVV10": [-10.0, -6.0, -3.3], "range": [1.6, 1.3, 1.2]}}, "outward": {"barrier_eV": {"rev-vdW-DF2": 0.66, "RPBE": 0.47, "BEEF-vdW": 0.54, "r²SCAN+rVV10": 0.62, "range": "0.19 eV, 33% of their mean size"}, "rev-vdW-DF2_zero_point_change_to_the_top_eV": 0.0, "rev-vdW-DF2_prefactor_at_300_°C_per_s": "5.0e+12", "log10_rate_constant_per_s": {"rev-vdW-DF2": [5.7, 6.9, 7.8], "RPBE": [7.8, 8.6, 9.3], "BEEF-vdW": [7.0, 8.0, 8.7], "r²SCAN+rVV10": [6.2, 7.3, 8.1], "range": [2.1, 1.7, 1.5]}}, "top_in_rev-vdW-DF2": {"depth_Å": -0.24, "height_over_the_clean_face's_outermost_atoms_Å": -0.56, "nearest_neighbours_Å": {"Si": [1.67], "Ti": [1.92, 1.92]}, "bader_charge_e": -1.49, "largest_move_of_a_film_atom_Å": 0.73, "strain_energy_of_the_film_without_its_guests_on_the_structures_mesh_eV": 1.51, "wavenumbers_cm-1": "551 694", "it_and_its_neighbours_Å": "O 0.00 0.00 -0.56; Si 0.22 1.61 -0.16; Ti 1.75 -0.76 -0.38; Ti -1.60 -1.03 -0.88"}, "minima_on_its_two_sides_in_rev-vdW-DF2": {"outer": {"is": "on the face", "depth_Å": -1.37, "eV_against_the_top_on_the_structures_mesh": -1.43}, "inner": {"is": "shallow", "depth_Å": 0.99, "eV_against_the_top_on_the_structures_mesh": -0.67}}}, "from the shallow state to the deep state": {"route": "PET-MAD's route has 4 saddles, of which DFT tried the highest 4. DFT tried the tops of 2 routes.", "inward": {"barrier_eV": {"rev-vdW-DF2": 1.23, "RPBE": 1.09, "BEEF-vdW": 1.18, "r²SCAN+rVV10": 1.19, "range": "0.14 eV, 12% of their mean size"}, "rev-vdW-DF2_zero_point_change_to_the_top_eV": -0.01, "rev-vdW-DF2_prefactor_at_300_°C_per_s": "5.4e+12", "log10_rate_constant_per_s": {"rev-vdW-DF2": [-0.3, 2.0, 3.6], "RPBE": [1.2, 3.3, 4.7], "BEEF-vdW": [0.3, 2.5, 4.0], "r²SCAN+rVV10": [0.2, 2.4, 4.0], "range": [1.5, 1.3, 1.1]}}, "outward": {"barrier_eV": {"rev-vdW-DF2": 0.38, "RPBE": 0.3, "BEEF-vdW": 0.34, "r²SCAN+rVV10": 0.31, "range": "0.08 eV, 24% of their mean size"}, "rev-vdW-DF2_zero_point_change_to_the_top_eV": 0.0, "rev-vdW-DF2_prefactor_at_300_°C_per_s": "4.8e+12", "log10_rate_constant_per_s": {"rev-vdW-DF2": [8.6, 9.4, 9.9], "RPBE": [9.5, 10.1, 10.5], "BEEF-vdW": [9.1, 9.7, 10.2], "r²SCAN+rVV10": [9.4, 10.0, 10.4], "range": [0.9, 0.7, 0.6]}}, "top_in_rev-vdW-DF2": {"depth_Å": 2.38, "height_over_the_clean_face's_outermost_atoms_Å": -3.02, "nearest_neighbours_Å": {"Si": [1.72], "Ti": [1.93, 1.99, 2.22]}, "bader_charge_e": -1.49, "largest_move_of_a_film_atom_Å": 0.58, "strain_energy_of_the_film_without_its_guests_on_the_structures_mesh_eV": 1.44, "wavenumbers_cm-1": "509 627", "it_and_its_neighbours_Å": "O 0.00 0.00 -3.02; Si 0.11 -1.55 -2.29; Ti -1.67 0.95 -3.24; Ti 1.64 1.07 -2.67; Ti 0.20 -0.95 -5.02"}, "minima_on_its_two_sides_in_rev-vdW-DF2": {"outer": {"is": "shallow", "depth_Å": 1.98, "eV_against_the_top_on_the_structures_mesh": -0.08}, "inner": {"is": "deep", "depth_Å": 2.94, "eV_against_the_top_on_the_structures_mesh": -0.28}}}}, "notes_on_the_results": {"doubts": ["The shallow state has one of the film's atoms 1.2 Å off its site, so its energy includes that rearrangement."]}, "run_times": ["rev-vdW-DF2 single points on a crystal at several volumes in VASP (8 atoms): 549 s on 16 vCPUs (Intel Xeon).", "RPBE single points on a crystal at several volumes in VASP (8 atoms): 211 s on 16 vCPUs (Intel Xeon).", "BEEF-vdW single points on a crystal at several volumes in VASP (8 atoms): 566 s on 16 vCPUs (Intel Xeon).", "r²SCAN+rVV10 single points on a crystal at several volumes in VASP (8 atoms): 863 s on 16 vCPUs (AMD EPYC).", "a search with the learned potential PET-MAD, 6 runs (80 to 81 atoms): 18 to 2,813 s each on 16 vCPUs (AMD EPYC).", "rev-vdW-DF2 relaxation of a slab in VASP, with the learned potential PET-MAD choosing the steps, 15 runs (80 to 81 atoms): 629 to 2,741 s each on 16 vCPUs (AMD EPYC, Intel Xeon).", "rev-vdW-DF2 single point on a slab in VASP, with Bader's charges by critic2, 8 runs (80 to 81 atoms): 885 to 4,116 s each on 16 vCPUs (AMD EPYC).", "RPBE, BEEF-vdW and r²SCAN+rVV10 single points on a slab in VASP, 6 runs (80 to 81 atoms): 3,828 to 7,453 s each on 16 vCPUs (AMD EPYC, Intel Xeon).", "rev-vdW-DF2 test for spin in VASP (80 atoms): 1,394 s on 16 vCPUs (AMD EPYC).", "rev-vdW-DF2 test for spin, force constants of a guest, and single point without it in VASP, 5 runs (81 atoms): 2,866 to 5,241 s each on 16 vCPUs (AMD EPYC, Intel Xeon).", "rev-vdW-DF2 search for a saddle in VASP, with the learned potential PET-MAD choosing the steps, 8 runs (81 atoms): 1,610 to 3,251 s each on 16 vCPUs (AMD EPYC, Intel Xeon).", "rev-vdW-DF2 relaxations from a saddle's two sides in VASP, with the learned potential PET-MAD choosing the steps, 2 runs (81 atoms): 2,285 to 2,643 s each on 16 vCPUs (AMD EPYC, Intel Xeon).", "rev-vdW-DF2 band between two minima in VASP, with the learned potential PET-MAD choosing the steps (81 atoms): 4,670 s on 32 vCPUs (AMD EPYC).", "rev-vdW-DF2 relaxation of a molecule, and its single points in four functionals, in VASP, 2 runs (2 to 3 atoms): 132 to 209 s each on 16 vCPUs (AMD EPYC)."]}